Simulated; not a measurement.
{"formula": "CeMg2H7", "space_group": "P4_12_12", "property": "electric field gradients and quadrupole couplings", "method": {"name": "r²SCAN", "program": "dft", "known_error": "In our tests on 74 crystals, none a known magnet or with a U, 83 quadrupole couplings lay typically 10% from the measured ones, but small ones can be far off, and in four salts with nearly degenerate d orbitals Fe's Mössbauer splittings were mostly 1.6 to 3 times too large."}, "notes": ["The gradients are for atoms at rest. Vzz is the tensor's principal value of largest size. A coupling is the size of eQVzz/h, for the isotope's tabulated quadrupole moment Q (Stone, IAEA, INDC(NDS)-0833, 2021). A site's number counts its element's sites in the structure's order.", "Spin–orbit coupling is left out, which can move the gradients at and beside Ce. In our tests it moved some heavy elements' by next to nothing, and Bi's in Bi₂Se₃ by over half.", "The gradients are those of the magnetic state, whose order, uneven filling of the orbitals or slight distortion can give a site a gradient or an asymmetry that the structure's symmetry forbids. Where it makes a site's atoms differ, the largest is given. An NQR line leaves out the hyperfine field of that order, which would split it.", "Our tests had no ²H.", "The remaining notes are on the crystal's structure and ground state.", "r²SCAN leaves the 4f electron of trivalent Ce at the Fermi level, which can make an insulator a metal. A partly filled 4f shell has several states in r²SCAN, and a calculation can end in one that is up to 0.1 eV per atom above the lowest.", "Beside the open 4f shell of trivalent Ce, Eu or Yb, the gap in r²SCAN usually opens at the 4f levels, and was 4 to 8 times too narrow in our tests on five oxides.", "r²SCAN can choose the wrong magnetic order, or give one to a crystal that really has none."], "caution": "Some of these results are doubtful; see the notes after them.", "structure": {"cell": {"a": 6.28, "c": 9.435}, "sites": [["Ce", "4a", 0.2277, 0.2277, 0], ["Mg", "8b", 0.025, 0.7372, 0.9004], ["H", "4a", 0.7413, 0.7413, 0], ["H", "8b", 0.0352, 0.9657, 0.3793], ["H", "8b", 0.0626, 0.4285, 0.8231], ["H", "8b", 0.1614, 0.6961, 0.5046]], "relaxed_in": "r²SCAN", "starting_structure": "a calculated one from the Materials Project"}, "values": {"sites": {"Ce": {"Vzz_1e21_V_per_m2": null}, "Mg": {"Vzz_1e21_V_per_m2": -0.42, "asymmetry": 0.8, "Vzz_axis": "at 15° to the line to its nearest atom, an H", "isotope": "25Mg", "quadrupole_coupling_size_MHz": 2.04, "highest_NQR_line_MHz": 0.557}, "H1": {"Vzz_1e21_V_per_m2": 0.184, "asymmetry": 0.01, "isotope": "2H", "quadrupole_coupling_size_MHz": 0.013, "highest_NQR_line_MHz": 0.01}, "H2": {"Vzz_1e21_V_per_m2": -0.38, "asymmetry": 0.83, "isotope": "2H", "quadrupole_coupling_size_MHz": 0.026, "highest_NQR_line_MHz": 0.025}, "H3": {"Vzz_1e21_V_per_m2": 0.107, "asymmetry": 0.3, "isotope": "2H", "quadrupole_coupling_size_MHz": 0.0074, "highest_NQR_line_MHz": 0.0061}, "H4": {"Vzz_1e21_V_per_m2": 0.14, "asymmetry": 0.62, "isotope": "2H", "quadrupole_coupling_size_MHz": 0.0097, "highest_NQR_line_MHz": 0.0088}}}, "ground_state": {"method": "r²SCAN", "program": "dft", "energy_above_hull_meV_per_atom": 4, "magnetic_order": "ferromagnetic", "kind_of_order_is_decided_in_this_method": false}, "notes_on_the_results": {"notes": ["In 10²¹ V/m², Vzz comes out as +5.33 (asymmetry 0.72) at Ce. That isn't given as a value, since the f shell may be partly filled, and this calculation can't be relied on for which of its orbitals are filled.", "Where the asymmetry is near 1, Vzz's sign and axis say little.", "The remaining notes are on the crystal's structure and ground state.", "The magnetic order is undecided, since the lowest states are too close to rank with confidence.", "The gap depends on the order: in r²SCAN and on the same k-points, another state, with opposed spins and no net moment, has a gap that is 0.08 eV wider."]}, "run_times": {"this_property": ["r²SCAN single point with electric field gradients (40 atoms, 108 k-points, spin-polarised): 85 s on 16 vCPUs (AMD EPYC)."]}}